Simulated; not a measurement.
{"title": "The residual resistivity of Ru2Al3 (Os2Al3 type) with a long-range order of 0.00", "composition, at.%": {"Al": 60.0, "Ru": 40.0}, "the perfect crystal": "Ru2Al3 (Os2Al3 type), I4/mmm (139)", "series": ["The residual resistivity of Ru2Al3 (Os2Al3 type) as it loses its order", "The residual resistivity of aluminides with a long-range order of about 0"], "method": "The Kubo–Greenwood formula, summed by our own script on the levels and velocities of plane-wave PAW DFT in VASP 6.6.1, in PBEsol, r²SCAN and LDA, all on structures that PBEsol relaxed at 400 eV on 2×2×2 k-points. Each method has one self-consistent run on each cell, on 8 other inequivalent k-points, at 400 eV, with a Gaussian smearing of 0.1 eV and the PBE PAW datasets Al and Ru. The moments are collinear and began parallel, but were free to turn over, and no other magnetic order was tried. Each spin's resistivity is fitted alone, and the two are combined in parallel, as if no spin flipped. PBEsol comes first, since r²SCAN tends to overestimate metals' moments. Since weak moments are easily lost, each run's charge first settled without spin, and moments of 1.2 μB on each Ru then had 20 steps of plain mixing, before Pulay's. The atoms' relaxation had no spin. The perfect crystal was run without spin. A periodic cell conducts perfectly by itself, so each one's conductivity, as a mean over directions, was summed with an added scattering rate η of 0.1 to 0.5 eV (a Lorentzian's half width), and fitted to 1/(ρ + aη) + cη. The result is the cells' mean ρ, and the extrapolation is our own. The atoms are at rest, so it leaves out phonons, as well as grain boundaries, surfaces, spin–orbit coupling and localisation beyond the cell.", "structures found by": "Three supercells of different shapes each had 120 Al and 80 Ru sites. In each, 48 random atoms of each element swapped places. The long-range order is 1 less the shares of each element's sites that hold the other, so that 0 is random. Each cell was shaken and relaxed on the learned potential PET-MAD, and PBEsol then relaxed its atoms and its cell. The disorder is frozen in, and wasn't annealed. We didn't calculate whether the crystal would hold so much, or would hold it in this form, so a real film may instead have other defects, clusters or a second phase.", "our tests": "We compared about 680 of our results with about 3 defects for each 100 sites, in PBEsol, with the dilute limit by another method and program, which they needn't match exactly. In hosts with ample carriers, about 530 defects with no spin gave a median of 0.99 times that limit, with four fifths between 0.78 and 1.22 times, and all between 0.3 and 2.5. Another 70 weak scatterers, whose limit is under 5 µΩ·cm, gave 0.8 to 2.3 times, and 34 that were run with spin 0.2 to 1.9. In semimetals and other hosts with few carriers, 46 gave 0.1 to 3.3 times. That leaves out the cases that we call unresolved and ten whose guests lay in another place, and no larger amount was compared. The functionals share these errors, so their spread is no bound on them.", "lab check": "This method narrowly passed its lab check on crystals. r²SCAN (or PBEsol, for three with moments) was off by a factor of 1.32 on average, where our limit for passing is 1.35, against the measured residual resistivities of 21 crystals with 2 to 26% of vacancies or solutes. It gave 0.6 to 1.3 times the measured value, but 3.5 times for one nitride whose perfect crystal is unstable. It put in the right order all ten pairs that differ only in amount, and whose measured values differ by over 20%. None had interstitials or exchanged atoms, and none was of NiAl, TiN, Ru, Mo, Rh or Ir.", "doubts": ["Its moments began parallel, and its electrons' spins never flip. Unaligned moments or spin–orbit coupling could raise the value. r²SCAN tends to overestimate metals' moments.", "Some of these results are doubtful; see the notes after them."], "results": {"PBEsol": {"the residual resistivity, in µΩ·cm": 212, "the same from each cell alone, µΩ·cm": [181, 226, 230], "the same from η of 0.2 to 0.6 eV, µΩ·cm": 209, "the same for each spin alone, along the starting moments and against them, as a mean over the cells with spin, µΩ·cm": [420, 420], "states at the Fermi level, per eV and atom": 0.54, "the perfect crystal's states there": 0.26, "energy over the perfect crystal, eV per atom": 0.32, "mean and largest size of an atom's moment, μB": [0.0, 0.0], "each cell's net moment and the sum of its atoms' moments' sizes, μB": [[0.0, 0.0], [0.0, 0.0], [0.0, 0.0]]}, "r²SCAN": {"the residual resistivity, in µΩ·cm": 225, "the same from each cell alone, µΩ·cm": [188, 241, 244], "the same from η of 0.2 to 0.6 eV, µΩ·cm": 221, "the same for each spin alone, along the starting moments and against them, as a mean over the cells with spin, µΩ·cm": [450, 450], "states at the Fermi level, per eV and atom": 0.5, "the perfect crystal's states there": 0.24, "energy over the perfect crystal, eV per atom": 0.358, "mean and largest size of an atom's moment, μB": [0.01, 0.28], "each cell's net moment and the sum of its atoms' moments' sizes, μB": [[2.3, 2.4], [0.5, 0.6], [0.2, 0.3]]}, "LDA": {"the residual resistivity, in µΩ·cm": 210, "the same from each cell alone, µΩ·cm": [179, 225, 227], "the same from η of 0.2 to 0.6 eV, µΩ·cm": 207, "the same for each spin alone, along the starting moments and against them, as a mean over the cells with spin, µΩ·cm": [420, 420], "states at the Fermi level, per eV and atom": 0.54, "the perfect crystal's states there": 0.26, "energy over the perfect crystal, eV per atom": 0.325, "mean and largest size of an atom's moment, μB": [0.0, 0.0], "each cell's net moment and the sum of its atoms' moments' sizes, μB": [[0.0, 0.0], [0.0, 0.0], [0.0, 0.0]]}}, "the methods' range, as % of their mean": 7, "the relaxed cells, in PBEsol": {"density, g/cm³": 6.66, "the perfect crystal's density, g/cm³": 6.97, "swelling over the perfect crystal with as many sites, % by volume (unsure by 0.5 points or more)": 4.7, "the largest principal strain of any cell against the perfect crystal, at equal volumes, % (unsure by up to 2 points)": 5.7, "rms move of the atoms from their sites, Å": 0.43, "shortest and typical distance from an atom of the first element to the nearest of the second, Å": {"Ru–Ru": [2.52, 2.7], "Ru–Al": [2.35, 2.5], "Al–Al": [2.44, 2.63]}}, "the first cell": {"vectors, Å": [[12.631, -6.01, 0.025], [-6.789, -12.963, 0.026], [-0.01, 0.036, -13.711]], "atoms, Å": [["Al", 4.68, -16.98, -6.77], ["Al", 4.65, -17.14, -9.49], ["Al", 4.65, -16.94, -4.05], ["Al", 4.54, -17.3, -12.38], ["Al", 4.79, -17.24, -1.26], ["Al", -2.22, -14.72, -6.83], ["Al", -2.28, -14.68, -4.13], ["Al", 1.4, -14.06, -6.82], ["Al", 1.51, -14.01, -12.12], ["Al", 2.56, -16.04, 0.02], ["Al", 2.48, -15.74, -2.7], ["Al", 2.3, -16.15, -10.52], ["Al", 2.37, -15.98, -5.37], ["Al", 4.23, -14.39, -6.75], ["Al", 4.1, -14.27, -9.39], ["Al", 4.28, -14.27, -12.25], ["Al", 4.37, -14.21, -1.49], ["Al", 6.28, -15.66, -10.93], ["Al", 7.79, -14.01, -6.81], ["Al", 7.83, -13.84, -9.54], ["Al", 7.78, -13.98, -4.07], ["Al", 7.65, -13.82, -12.37], ["Al", 7.53, -13.88, -1.32], ["Al", -5.37, -11.43, -6.89], ["Al", -5.42, -11.53, -4.08], ["Al", -3.26, -12.62, -2.72], ["Al", -3.32, -12.69, -11.08], ["Al", -3.36, -12.69, -8.18], ["Al", -1.63, -10.99, -6.78], ["Al", -1.63, -10.94, -12.45], ["Al", -0.72, -13.07, 0.0], ["Al", -0.58, -12.97, -2.76], ["Al", -0.69, -13.26, -10.91], ["Al", -0.67, -13.07, -8.18], ["Al", 0.99, -11.43, -9.53], ["Al", 0.91, -11.39, -4.28], ["Al", 0.92, -11.29, -1.18], ["Al", 3.05, -12.22, -13.54], ["Al", 3.13, -12.28, -5.32], ["Al", 4.74, -10.81, -1.37], ["Al", 5.71, -12.78, -5.36], ["Al", 7.33, -11.1, -6.8], ["Al", 7.19, -11.06, -9.53], ["Al", 7.4, -11.05, -4.02], ["Al", 7.26, -11.2, -12.25], ["Al", 7.43, -11.16, -1.35], ["Al", -3.95, -10.04, -0.01], ["Al", -3.69, -9.96, -2.82], ["Al", -3.69, -10.1, -10.92], ["Al", -3.7, -9.97, -8.25], ["Al", -2.21, -8.16, -12.18], ["Al", -2.17, -8.34, -1.31], ["Al", -0.2, -9.22, -2.86], ["Al", -0.11, -9.34, -10.94], ["Al", 1.44, -7.79, -9.56], ["Al", 1.67, -7.75, -1.27], ["Al", 2.66, -9.72, -2.87], ["Al", 2.63, -9.94, -11.2], ["Al", 2.63, -9.81, -8.02], ["Al", 4.32, -8.1, -6.77], ["Al", 4.69, -8.26, -9.66], ["Al", 4.27, -7.82, -4.12], ["Al", 4.21, -8.18, -12.36], ["Al", 4.29, -8.01, -1.39], ["Al", 6.38, -9.14, -13.64], ["Al", 6.48, -8.94, -2.76], ["Al", 6.44, -8.95, -5.4], ["Al", 8.18, -7.43, -6.63], ["Al", 7.89, -7.33, -9.73], ["Al", 8.09, -7.34, -12.32], ["Al", 8.18, -7.5, -1.4], ["Al", 9.05, -9.59, -10.89], ["Al", 9.12, -9.45, -8.04], ["Al", 10.74, -7.9, -9.5], ["Al", 10.78, -8.1, -4.11], ["Al", 10.69, -7.69, -12.38], ["Al", 10.8, -8.12, -1.35], ["Al", -3.15, -6.03, -13.66], ["Al", -3.01, -6.12, -2.66], ["Al", -3.03, -6.18, -5.53], ["Al", -2.99, -6.38, -8.26], ["Al", -1.52, -4.66, -9.49], ["Al", -1.46, -4.59, -12.28], ["Al", -0.33, -6.66, -13.48], ["Al", -0.39, -6.53, -2.81], ["Al", -0.43, -6.76, -5.52], ["Al", 1.06, -4.94, -6.76], ["Al", 1.06, -5.08, -9.63], ["Al", 1.29, -5.02, -1.33], ["Al", 3.13, -6.04, -11.02], ["Al", 3.19, -6.11, -8.22], ["Al", 4.78, -4.51, -6.78], ["Al", 5.0, -4.31, -9.69], ["Al", 4.82, -4.72, -4.15], ["Al", 4.83, -4.24, -12.48], ["Al", 4.81, -4.39, -1.44], ["Al", 5.89, -6.43, 0.01], ["Al", 6.01, -6.45, -8.22], ["Al", 7.58, -4.68, -6.93], ["Al", 7.53, -4.97, -4.08], ["Al", 7.72, -4.83, -12.08], ["Al", 7.6, -4.82, -1.37], ["Al", 9.78, -5.8, -2.64], ["Al", 9.95, -5.88, -5.34], ["Al", 9.65, -5.74, -8.24], ["Al", 0.26, -3.01, -0.02], ["Al", 0.19, -2.94, -10.93], ["Al", 1.67, -1.46, -6.74], ["Al", 1.81, -1.32, -9.6], ["Al", 1.52, -1.33, -4.16], ["Al", 1.88, -1.16, -12.61], ["Al", 1.84, -1.24, -1.47], ["Al", 2.8, -3.37, -2.83], ["Al", 2.83, -3.18, -11.23], ["Al", 2.82, -3.35, -8.25], ["Al", -0.25, -15.59, -13.66], ["Al", -0.15, -15.58, -2.85], ["Al", -0.08, -15.68, -8.45], ["Al", 12.5, -6.17, -11.06], ["Al", -0.17, -0.33, -8.14], ["Ru", -2.42, -14.73, -9.51], ["Ru", -2.33, -14.63, -12.42], ["Ru", -2.17, -14.71, -1.55], ["Ru", 1.36, -13.93, -9.44], ["Ru", 1.36, -13.93, -4.17], ["Ru", 1.37, -14.03, -1.12], ["Ru", 2.7, -16.13, -7.97], ["Ru", 4.11, -14.39, -4.07], ["Ru", 6.05, -15.52, -13.58], ["Ru", 6.33, -15.54, -2.7], ["Ru", 6.25, -15.48, -5.49], ["Ru", 6.15, -15.41, -8.36], ["Ru", -5.33, -11.78, -9.52], ["Ru", -5.38, -11.59, -12.35], ["Ru", -5.33, -11.65, -1.4], ["Ru", -3.2, -12.53, -0.04], ["Ru", -3.62, -12.85, -5.45], ["Ru", -1.8, -11.25, -9.6], ["Ru", -1.68, -10.98, -4.16], ["Ru", -1.7, -10.95, -1.46], ["Ru", -0.76, -13.1, -5.55], ["Ru", 1.03, -11.49, -6.86], ["Ru", 0.81, -11.48, -12.23], ["Ru", 2.93, -12.19, -2.64], ["Ru", 3.16, -12.42, -10.83], ["Ru", 3.2, -12.34, -8.06], ["Ru", 4.77, -10.64, -6.69], ["Ru", 4.66, -10.76, -9.48], ["Ru", 4.84, -10.42, -4.03], ["Ru", 4.78, -10.7, -12.21], ["Ru", 5.75, -12.7, 0.03], ["Ru", 5.91, -12.64, -2.85], ["Ru", 5.89, -12.89, -10.82], ["Ru", 5.9, -12.72, -8.0], ["Ru", -3.68, -10.04, -5.53], ["Ru", -2.17, -8.37, -6.81], ["Ru", -2.17, -8.41, -9.6], ["Ru", -2.27, -8.09, -3.99], ["Ru", -0.16, -9.19, -0.03], ["Ru", -0.05, -9.33, -5.5], ["Ru", -0.1, -9.41, -8.2], ["Ru", 1.67, -7.69, -6.89], ["Ru", 1.54, -7.66, -4.04], ["Ru", 1.65, -7.76, -12.11], ["Ru", 2.68, -9.78, -0.23], ["Ru", 2.59, -9.7, -5.42], ["Ru", 6.64, -9.04, -11.11], ["Ru", 6.64, -8.96, -8.06], ["Ru", 8.29, -7.38, -4.04], ["Ru", 8.94, -9.47, -13.47], ["Ru", 9.09, -9.67, -2.63], ["Ru", 8.93, -9.69, -5.44], ["Ru", 10.7, -7.8, -6.89], ["Ru", 9.19, -12.18, -10.97], ["Ru", -1.56, -4.55, -6.93], ["Ru", -1.44, -4.65, -4.14], ["Ru", -1.32, -4.77, -1.16], ["Ru", -0.62, -6.59, -10.88], ["Ru", -0.46, -6.78, -8.18], ["Ru", 1.2, -4.96, -4.13], ["Ru", 1.21, -4.9, -12.22], ["Ru", 3.38, -6.09, -13.61], ["Ru", 3.18, -6.01, -2.68], ["Ru", 3.11, -6.03, -5.55], ["Ru", 6.04, -6.47, -2.53], ["Ru", 5.61, -6.24, -11.2], ["Ru", 6.05, -6.39, -5.63], ["Ru", 7.52, -4.9, -9.43], ["Ru", 9.55, -5.67, -0.06], ["Ru", 9.91, -5.84, -10.79], ["Ru", 0.26, -2.93, -2.68], ["Ru", 0.06, -2.97, -5.5], ["Ru", 0.24, -2.94, -8.31], ["Ru", 2.78, -3.32, -0.19], ["Ru", 2.97, -3.22, -5.47], ["Ru", -0.16, -15.77, -11.13], ["Ru", -0.38, -16.0, -5.41], ["Ru", -0.21, -0.52, -0.1], ["Ru", 12.18, -6.16, -2.83], ["Ru", 12.49, -6.02, -5.61]]}, "notes_on_the_results": {"doubts": ["In the relaxation up to 18% of a cell's atoms on sites moved by over 0.6 Å, so the lattice has partly rebuilt itself, and the name says only how it began.", "A cell changed its shape by 6%, which a film's surroundings might not allow."]}, "run_times": ["relaxations with the learned potential PET-MAD, and not DFT, 4 runs (200 atoms): 22 to 89 s each on 4 vCPUs (AMD EPYC, Intel Xeon).", "PBEsol relaxation, in VASP, 6 runs (200 atoms): 386 to 4,042 s each on 32 vCPUs (AMD EPYC, Intel Xeon).", "r²SCAN single point with optical matrix elements, in VASP, 6 runs (200 atoms): 910 to 9,851 s each on 32 vCPUs (AMD EPYC, Intel Xeon).", "PBEsol single point with optical matrix elements, in VASP, 6 runs (200 atoms): 976 to 5,875 s each on 32 vCPUs (AMD EPYC, Intel Xeon).", "LDA single point with optical matrix elements, in VASP, 6 runs (200 atoms): 733 to 3,996 s each on 32 vCPUs (AMD EPYC, Intel Xeon)."]}